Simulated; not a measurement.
{"series": "Si in place of P at the dislocations of BP", "what_changes": "the dislocation", "about": "These values are gathered from the members' own records, and the series may have further members that aren't given here. A pair of members is compared in the methods that have both. The methods disagree on it if two put it in opposite orders, each by more than any stated margin, and it's otherwise too close to tell if one is within that margin. Signs are counted likewise. A percentage is null where the mean size is within the margin. Agreement between methods doesn't show that they're right.", "quantities": [{"quantity": "the binding energy at the best place found, with the Fermi level at mid-gap unless a note says otherwise, in eV (positive for attraction)", "methods_and_checks": ["Plane-wave PAW DFT, on periodic arrays of dislocations 1 to 4 nm apart. r²SCAN relaxed the structures, and the other methods are single points. This kind of calculation missed its small check against measurements. In Si, r²SCAN binds neutral O 44% and neutral B 90% more strongly than measured, and neutral Au 53% more weakly, though measurements average over sites. A weaker check of sites, mostly against images of nitride alloys, passed with 9 of 10: in eight cases in GaN, AlN and diamond (four from one experiment) r²SCAN puts the solute on the observed side of the core, as its size alone would, and in GaN it picks the dislocation that gathers more Al, but not the one that gathers more Mg. Binding energies in other hosts, and the charge levels, are unchecked."], "members": [{"member": "30° Shockley partial (B core)", "note": "Its charge is −1 at the core and −1 in the perfect crystal. Its record lists doubts.", "r²SCAN": 0.04, "HSE06": 0.04, "dielectric-dependent r²SCAN hybrid": 0.04}, {"member": "30° Shockley partial (P core)", "note": "Its charge is −1 at the core and −1 in the perfect crystal. Its record lists doubts.", "r²SCAN": 0.89, "HSE06": 0.94, "dielectric-dependent r²SCAN hybrid": 0.93}], "agreement": {"margin": 0.03, "all methods": {"on_each_member's_sign": {"agree": 2, "disagree": 0}, "on_each_pair's_order": {"agree": 1, "disagree": 0}}, "HSE06 against r²SCAN": {"on_each_member's_sign": {"agree": 2, "disagree": 0}, "on_each_pair's_order": {"agree": 1, "disagree": 0}, "mean_difference": 0.025, "mean_absolute_difference_as_percent_of_the_mean_size": 5.4, "mean_absolute_difference_in_changes_between_members_as_percent_of_their_mean_size": 5.9}, "dielectric-dependent r²SCAN hybrid against r²SCAN": {"on_each_member's_sign": {"agree": 2, "disagree": 0}, "on_each_pair's_order": {"agree": 1, "disagree": 0}, "mean_difference": 0.02, "mean_absolute_difference_as_percent_of_the_mean_size": 4.3, "mean_absolute_difference_in_changes_between_members_as_percent_of_their_mean_size": 4.7}}}]}